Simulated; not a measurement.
{"formula": "BeCN2", "space_group": "I-42d", "property": "shifts of the vibrations at Γ with pressure", "method": {"name": "harmonic modes at Γ, from force constants by perturbation theory in r²SCAN, in cells with 2% less and more volume, with the shape and atoms relaxed", "program": "The DFT code, with our own scripts for the modes and their slopes", "known_error": "In our tests on 14 insulators without moments, half of 62 measured slopes, all under 10 cm⁻¹ per GPa, were met within 0.4, and nine in ten within 1.1."}, "notes": ["A Grüneisen parameter is −d ln ν/d ln V, and a slope is that times the frequency over the bulk modulus, both at zero pressure and 0 K.", "In our tests, two codes' Grüneisen parameters differed by up to 0.15 for lines above 170 cm⁻¹, and mostly by up to 0.4 for those from 90 to 150, and none under 90 was compared. For a line near 90 cm⁻¹ that pressure softens fast, they were −5.9 and −4.4.", "Polar modes are taken at their transverse frequencies.", "The remaining notes are on the crystal's structure and ground state.", "The gap in r²SCAN is typically 20 to 30% too narrow, by our tests."], "caution": "The crystal's structure or ground state is in some doubt; see the notes after the results.", "values": {"highest_mode_slope_cm-1_per_GPa": 6.0, "highest_mode_gruneisen_parameter": 0.25, "least_gruneisen_parameter_of_modes_from_50_cm-1": -0.8, "modes": [{"frequency_cm-1": 143, "symmetry": "B2", "allowed_in": "Raman and infrared", "gruneisen_parameter": -0.8, "slope_cm-1_per_GPa": -1.3, "kinetic_energy_and_motion": "N 61%, C 28%; shifts CN₂ groups"}, {"frequency_cm-1": 193, "symmetry": "E", "allowed_in": "Raman and infrared", "gruneisen_parameter": 0.94, "slope_cm-1_per_GPa": 2.0, "kinetic_energy_and_motion": "N 62%, C 27%; shifts CN₂ groups"}, {"frequency_cm-1": 206, "symmetry": "A2", "allowed_in": "neither Raman nor infrared", "gruneisen_parameter": 1.12, "slope_cm-1_per_GPa": 2.6, "kinetic_energy_and_motion": "N 78%"}, {"frequency_cm-1": 226, "symmetry": "A1", "allowed_in": "Raman", "gruneisen_parameter": -0.14, "slope_cm-1_per_GPa": -0.4, "kinetic_energy_and_motion": "N 61%, Be 22%, C 17%"}, {"frequency_cm-1": 279, "symmetry": "B2", "allowed_in": "Raman and infrared", "gruneisen_parameter": 0.19, "slope_cm-1_per_GPa": 0.6, "kinetic_energy_and_motion": "N 75%, Be 25%; turns CN₂ groups"}, {"frequency_cm-1": 309, "symmetry": "E", "allowed_in": "Raman and infrared", "gruneisen_parameter": 0.24, "slope_cm-1_per_GPa": 0.8, "kinetic_energy_and_motion": "N 88%; turns CN₂ groups"}, {"frequency_cm-1": 343, "symmetry": "A1", "allowed_in": "Raman", "gruneisen_parameter": 0.08, "slope_cm-1_per_GPa": 0.3, "kinetic_energy_and_motion": "N 85%, C 15%"}, {"frequency_cm-1": 345, "symmetry": "B1", "allowed_in": "Raman", "gruneisen_parameter": 0.6, "slope_cm-1_per_GPa": 2.3, "kinetic_energy_and_motion": "N 89%; turns CN₂ groups"}, {"frequency_cm-1": 358, "symmetry": "A2", "allowed_in": "neither Raman nor infrared", "gruneisen_parameter": 0.88, "slope_cm-1_per_GPa": 3.5, "kinetic_energy_and_motion": "N 56%, C 33%"}, {"frequency_cm-1": 383, "symmetry": "E", "allowed_in": "Raman and infrared", "gruneisen_parameter": 0.39, "slope_cm-1_per_GPa": 1.7, "kinetic_energy_and_motion": "N 74%, C 18%"}, {"frequency_cm-1": 396, "symmetry": "A2", "allowed_in": "neither Raman nor infrared", "gruneisen_parameter": 0.62, "slope_cm-1_per_GPa": 2.8, "kinetic_energy_and_motion": "N 70%, C 23%; shifts CN₂ groups"}, {"frequency_cm-1": 457, "symmetry": "E", "allowed_in": "Raman and infrared", "gruneisen_parameter": 0.4, "slope_cm-1_per_GPa": 2.1, "kinetic_energy_and_motion": "N 72%, C 17%; turns CN₂ groups"}, {"frequency_cm-1": 480, "symmetry": "B1", "allowed_in": "Raman", "gruneisen_parameter": 0.8, "slope_cm-1_per_GPa": 4.3, "kinetic_energy_and_motion": "C 51%, N 48%; shifts CN₂ groups"}, {"frequency_cm-1": 508, "symmetry": "B2", "allowed_in": "Raman and infrared", "gruneisen_parameter": 1.63, "slope_cm-1_per_GPa": 9.3, "kinetic_energy_and_motion": "Be 62%, N 24%; stretches Be–N"}, {"frequency_cm-1": 526, "symmetry": "E", "allowed_in": "Raman and infrared", "gruneisen_parameter": 1.32, "slope_cm-1_per_GPa": 7.8, "kinetic_energy_and_motion": "Be 64%, C 29%; stretches Be–N"}, {"frequency_cm-1": 535, "symmetry": "A2", "allowed_in": "neither Raman nor infrared", "gruneisen_parameter": 1.51, "slope_cm-1_per_GPa": 9.1, "kinetic_energy_and_motion": "Be 86%; stretches Be–N"}, {"frequency_cm-1": 573, "symmetry": "A1", "allowed_in": "Raman", "gruneisen_parameter": 1.03, "slope_cm-1_per_GPa": 6.6, "kinetic_energy_and_motion": "Be 66%, C 28%; stretches Be–N"}, {"frequency_cm-1": 620, "symmetry": "E", "allowed_in": "Raman and infrared", "gruneisen_parameter": 0.8, "slope_cm-1_per_GPa": 5.6, "kinetic_energy_and_motion": "Be 80%; stretches Be–N"}, {"frequency_cm-1": 626, "symmetry": "B2", "allowed_in": "Raman and infrared", "gruneisen_parameter": 0.13, "slope_cm-1_per_GPa": 0.9, "kinetic_energy_and_motion": "C 44%, Be 30%, N 26%; turns CN₂ groups"}, {"frequency_cm-1": 647, "symmetry": "A2", "allowed_in": "neither Raman nor infrared", "gruneisen_parameter": 1.43, "slope_cm-1_per_GPa": 10.4, "kinetic_energy_and_motion": "Be 82%; stretches Be–N"}, {"frequency_cm-1": 651, "symmetry": "B1", "allowed_in": "Raman", "gruneisen_parameter": 0.64, "slope_cm-1_per_GPa": 4.7, "kinetic_energy_and_motion": "Be 73%, N 18%; stretches Be–N"}, {"frequency_cm-1": 651, "symmetry": "E", "allowed_in": "Raman and infrared", "gruneisen_parameter": 0.83, "slope_cm-1_per_GPa": 6.1, "kinetic_energy_and_motion": "Be 64%, N 18%, C 18%; stretches Be–N"}, {"frequency_cm-1": 719, "symmetry": "A2", "allowed_in": "neither Raman nor infrared", "gruneisen_parameter": 0.12, "slope_cm-1_per_GPa": 0.9, "kinetic_energy_and_motion": "C 48%, N 46%; turns CN₂ groups"}, {"frequency_cm-1": 724, "symmetry": "E", "allowed_in": "Raman and infrared", "gruneisen_parameter": 0.61, "slope_cm-1_per_GPa": 5.0, "kinetic_energy_and_motion": "N 46%, C 30%, Be 24%; turns CN₂ groups"}, {"frequency_cm-1": 725, "symmetry": "A1", "allowed_in": "Raman", "gruneisen_parameter": 0.38, "slope_cm-1_per_GPa": 3.1, "kinetic_energy_and_motion": "N 48%, C 39%; bends CN₂ groups"}, {"frequency_cm-1": 741, "symmetry": "E", "allowed_in": "Raman and infrared", "gruneisen_parameter": 0.39, "slope_cm-1_per_GPa": 3.3, "kinetic_energy_and_motion": "C 43%, N 39%, Be 18%; bends CN₂ groups"}, {"frequency_cm-1": 752, "symmetry": "B2", "allowed_in": "Raman and infrared", "gruneisen_parameter": 0.91, "slope_cm-1_per_GPa": 7.7, "kinetic_energy_and_motion": "Be 54%, N 30%, C 16%; stretches Be–N"}, {"frequency_cm-1": 776, "symmetry": "B1", "allowed_in": "Raman", "gruneisen_parameter": 0.27, "slope_cm-1_per_GPa": 2.4, "kinetic_energy_and_motion": "N 46%, C 34%, Be 20%; bends CN₂ groups"}, {"frequency_cm-1": 1368, "symmetry": "B1", "allowed_in": "Raman", "gruneisen_parameter": 0.29, "slope_cm-1_per_GPa": 4.5, "kinetic_energy_and_motion": "N 99%; stretches C–N symmetrically"}, {"frequency_cm-1": 1376, "symmetry": "E", "allowed_in": "Raman and infrared", "gruneisen_parameter": 0.3, "slope_cm-1_per_GPa": 4.6, "kinetic_energy_and_motion": "N 99%; stretches C–N symmetrically"}, {"frequency_cm-1": 1384, "symmetry": "A1", "allowed_in": "Raman", "gruneisen_parameter": 0.3, "slope_cm-1_per_GPa": 4.7, "kinetic_energy_and_motion": "N 100%; stretches C–N symmetrically"}, {"frequency_cm-1": 2140, "symmetry": "A2", "allowed_in": "neither Raman nor infrared", "gruneisen_parameter": 0.25, "slope_cm-1_per_GPa": 6.0, "kinetic_energy_and_motion": "C 69%, N 30%; stretches C–N antisymmetrically"}, {"frequency_cm-1": 2141, "symmetry": "B2", "allowed_in": "Raman and infrared", "gruneisen_parameter": 0.25, "slope_cm-1_per_GPa": 6.1, "kinetic_energy_and_motion": "C 73%, N 27%; stretches C–N antisymmetrically"}, {"frequency_cm-1": 2164, "symmetry": "E", "allowed_in": "Raman and infrared", "gruneisen_parameter": 0.25, "slope_cm-1_per_GPa": 6.0, "kinetic_energy_and_motion": "C 71%, N 28%; stretches C–N antisymmetrically"}], "bulk_modulus_GPa": 89, "percent_change_of_axes_for_1_percent_of_volume": {"a": 0.53, "c": -0.05}}, "structure": {"cell": {"a": 7.723, "c": 5.052}, "sites": [["Be", "8d", 0.0525, 0.25, 0.125], ["C", "8d", 0.5625, 0.25, 0.125], ["N", "16e", 0.0708, 0.6977, 0.3977]], "relaxed_in": "r²SCAN", "starting_structure": "a guess, made by putting other elements into another crystal's structure, and relaxing or resizing it with learned potentials"}, "ground_state": {"method": "r²SCAN", "program": "dft", "energy_above_hull_meV_per_atom": 61, "magnetic_order": "none"}, "notes_on_the_results": {"notes": ["A separate calculation of its harmonic spectrum, by frozen waves, found no imaginary mode at its own wavevectors.", "The remaining notes are on the crystal's structure and ground state.", "The crystal lies 61 meV per atom above another structure of this formula, one from our own calculations in space group Cmc2_1."]}, "run_times": {"this_property": ["r²SCAN relaxation in a fixed cell, 5 runs (16 atoms, 256 k-points): from 6 s (1 step) to 11 s (5 steps) on 16 vCPUs (AMD EPYC), summing to 41 s.", "r²SCAN DFPT Γ-point phonons with their ground state, 3 runs (16 atoms, 81 k-points): 15 to 18 s each on 16 vCPUs (AMD EPYC), summing to 49 s.", "Together these used 24 vCPU-minutes."]}}